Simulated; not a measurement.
{"formula": "LaAgP4O12", "space_group": "P2_1/c", "property": "large polarons", "method": {"name": "r²SCAN, by Fröhlich's model and Feynman's solution of it, from the band masses, the Born charges and the vibrations at Γ", "program": "dft", "known_error": "In our tests on six simple semiconductors and halides, the electrons' coupling lay within 20% of the value that follows from measurements in five (listed by Devreese, arXiv:cond-mat/0004497) and was half of it in CuCl (whose measured phonon we took from memory), and holes, edges of d or f bands and compounds of Pb, Bi or Po weren't tested."}, "notes": ["Masses are in electron masses, at the polar phonons' energy from each band edge, and α is the Fröhlich coupling. The model leaves out short-range forces, which can trap a carrier whatever its α.", "Here k is in the reciprocal vectors of the cell that is given.", "The remaining notes are on the crystal's structure and ground state.", "r²SCAN puts Cu's and Ag's filled d levels too high, so such a compound's gap is typically 0.8 to 1.5 eV too narrow, and can close."], "structure": {"cell": {"a": 7.307, "b": 13.232, "c": 12.416, "beta": 125.55}, "sites": [["Ag", "4e", 0.0675, 0.2241, 0.068], ["La", "4e", 0.4619, 0.2155, 0.9758], ["P", "4e", 0.0074, 0.5977, 0.2554], ["P", "4e", 0.119, 0.6139, 0.7367], ["P", "4e", 0.338, 0.6273, 0.1937], ["P", "4e", 0.4278, 0.0875, 0.696], ["O", "4e", 0.0808, 0.5146, 0.7931], ["O", "4e", 0.0869, 0.1411, 0.8962], ["O", "4e", 0.0964, 0.6202, 0.1671], ["O", "4e", 0.1919, 0.6017, 0.4], ["O", "4e", 0.1934, 0.1639, 0.2937], ["O", "4e", 0.2133, 0.6906, 0.8438], ["O", "4e", 0.3037, 0.579, 0.714], ["O", "4e", 0.3183, 0.7102, 0.1058], ["O", "4e", 0.3454, 0.1582, 0.5828], ["O", "4e", 0.3521, 0.5235, 0.1329], ["O", "4e", 0.3592, 0.1063, 0.7861], ["O", "4e", 0.4811, 0.1324, 0.1618]], "relaxed_in": "r²SCAN", "starting_structure": "a measured one from the Crystallography Open Database"}, "values": {"electron_frohlich_coupling": 3.08, "electron_polaron_binding_meV": 177, "electron_polaron_mass_m_e": 1.2, "hole_frohlich_coupling": null, "hole_polaron_binding_meV": null, "hole_polaron_mass_m_e": null, "mean_longitudinal_polar_phonon_meV": 55}, "ground_state": {"method": "r²SCAN", "program": "dft", "energy_above_hull_meV_per_atom": 0, "magnetic_order": "none"}, "notes_on_the_results": {"notes": ["ε∞ is 2.76 and ε₀ is 7.23, and 1/ε∞ − 1/ε₀, as a mean over directions, is 0.224. The longitudinal polar modes that screen most lie between 22 and 158 meV. One mean stands for them only roughly.", "Electrons, at Γ: the conductivity mass is 0.64, and α uses ⟨√m⟩² = 0.64. Summed over the polar modes, α is 3.08, and with a mean phonon of 55 meV the length √(ħ/2mω) is 10.4 Å. The polaron is bound by 177 meV, and its mass is 1.2.", "Holes, at the zone-boundary point k = (0, 0.5, 0): their bands are flat in some direction, so they have no mass, and the model doesn't apply."]}, "run_times": {"this_property": ["r²SCAN DFPT Γ-point phonons, permittivity and Born charges with their ground state (72 atoms, 12 k-points, further k-points of its own for the field's response): 11 min on 16 vCPUs (Intel Xeon).", "r²SCAN single point with band energies, 4 runs (72 atoms, 12 k-points): from 39 s (bands at 27 k-points) to 3.9 min (bands at 105 k-points) on 16 vCPUs (Intel Xeon), summing to 7.9 min.", "Together these used 5.0 vCPU-hours."]}}